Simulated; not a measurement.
{"material": "BiI₃ on PtSeTe", "family": "stacked monolayers of unlike semiconductors", "design": {"first": "PtSeTe", "second": "BiI3"}, "what": "The band offsets of one monolayer on another. The barrier for an electron is the second sheet's conduction edge less the first's, and for a hole the first's valence edge less the second's. Where a sheet's two faces are of different elements, the one named last faces the other sheet. A polar sheet's free structure may be given either way up. No sheet's stability was tested. Structures are Cartesian, in Å.", "method": "Each free sheet is relaxed in r²SCAN+rVV10 within its structure type, after a rough relaxation in PBEsol. Its band edges against the vacuum are HSE06's, with r²SCAN's shift by spin–orbit coupling. A slightly strained common cell, relaxed in r²SCAN+rVV10, adds the dipole that joining makes. It stands for a twisted or incommensurate stack, on which the spacing and binding depend. The sheets' mixing of states and screening of each other are left out, as are excitons, and an alloy is one ordered cell. All is in VASP, without spin polarisation.", "check_against_measurements": {"summary": "No barrier for electrons was scored against a measurement in this family. Five between dichalcogenides of Mo, W or Pt were missed by 0.07 eV on average (Baranowski 2017, Li 2021, Catanzaro 2023, Zhao 2024, Zhang 2025). The one that was found for another sheet, from MoS₂ into BN, is converted from two measurements for holes that disagree (Xing 2020, Huberich 2026), and the calculation is 1.3 eV under their mean. The barrier for holes failed its check, mostly through doubtful measurements that it missed by up to 2.8 eV, as from WSe₂ into SnS₂ (Zribi 2019). It was 0.4 to 0.5 eV too small into BN from three dichalcogenides (Ulstrup 2019, Sushko 2020, Magorrian 2022), and 0.4 too large from MoSe₂ into PbI₂ (Xiao 2020). From WS₂ into GaS it is 0.97 eV, against 0.58 for stoichiometric GaS and 0.92 for a sulphur-poor film (Lu 2021). The least change below is a guess from those misses. No binding energy was checked.", "properties": {"barrier for electrons": {"bar": "unchecked", "least_change_taken_as_resolved": "0.6 eV"}}, "failed": {"barrier for holes": "an error in a change of 1.12 eV, against a bar of 0.35 and 1.07 for predicting no change, mostly through three doubtful measurements among nine"}}, "first": {"name": "PtSeTe", "formula": "PtTeSe", "structure_type": "octahedra, like CdI₂", "edges_against_the_facing_vacuum_eV": {"r2SCAN": {"valence": -4.976, "conduction": -3.849}, "HSE06": {"valence": -5.115, "conduction": -3.682}, "HSE06_with_spin_orbit_shift": {"valence": -4.844, "conduction": -3.713}}, "edges_in_this_cell's_zone": ["Γ", "0.82 Å⁻¹ from Γ"], "gap_eV": 1.131, "least_direct_gap_eV": 1.656, "vacuum_rise_from_far_to_facing_side_eV": -0.883, "before_relaxing": {"symbols": ["Se", "Pt", "Te"], "cell": [[3.6608, 0.0, 0.0], [-1.8304, 3.170346, 0.0], [0.0, 0.0, 17.188142]], "positions": [[-0.0, 2.113564, 7.0], [0.0, 0.0, 8.444454], [1.8304, 1.056782, 10.188142]]}, "relaxed": {"symbols": ["Se", "Pt", "Te"], "cell": [[3.832608, 0.0, 0.0], [-1.916304, 3.319136, 0.0], [0.0, 0.0, 16.727501]], "positions": [[-0.0, 2.212757, 7.0], [-0.0, 0.0, 8.309944], [1.916304, 1.106379, 9.727501]]}}, "second": {"name": "BiI3", "formula": "BiI3", "structure_type": "a honeycomb of octahedra, like BiI₃", "edges_against_the_facing_vacuum_eV": {"r2SCAN": {"valence": -6.757, "conduction": -3.831}, "HSE06": {"valence": -7.041, "conduction": -3.775}, "HSE06_with_spin_orbit_shift": {"valence": -6.792, "conduction": -4.628}}, "edges_in_this_cell's_zone": ["0.28 Å⁻¹ from Γ", "Γ"], "gap_eV": 2.164, "least_direct_gap_eV": 2.33, "vacuum_rise_from_far_to_facing_side_eV": -0.0, "before_relaxing": {"symbols": ["I", "I", "I", "Bi", "I", "I", "Bi", "I"], "cell": [[7.455266, 0.0, 0.0], [-3.727633, 6.45645, 0.0], [0.0, 0.0, 17.396724]], "positions": [[1.242544, 2.15215, 7.0], [2.485089, 0.0, 10.396724], [4.970178, -0.0, 7.0], [0.0, 4.3043, 8.698362], [2.485089, 4.3043, 10.396724], [-2.485089, 4.3043, 7.0], [3.727633, 2.15215, 8.698362], [-1.242544, 2.15215, 10.396724]]}, "relaxed": {"symbols": ["I", "I", "I", "Bi", "I", "I", "Bi", "I"], "cell": [[7.569155, 0.0, 0.0], [-3.784578, 6.555081, 0.0], [0.0, 0.0, 17.616638]], "positions": [[1.27976, 2.216609, 7.0], [2.559519, 0.0, 10.616638], [5.009636, 0.0, 7.0], [0.0, 4.370054, 8.808319], [2.504818, 4.338472, 10.616638], [-2.504818, 4.338472, 7.0], [3.784578, 2.185027, 8.808319], [-1.27976, 2.216609, 10.616638]]}}, "alignment": "type II, with electrons in BiI₃ and holes in PtSeTe, 0.22 eV apart", "barriers_from_first_into_second_eV": {"electron": -0.911, "hole": 1.944}, "stack": {"principal_strains": [[-0.0253, -0.0253], [0.0274, 0.0274]], "spacing_A": 3.838, "rigid_binding_meV_per_A2": 10.83, "rise_of_second_sheet_by_the_dipole_eV": 0.004, "before_relaxing": {"symbols": ["Se", "Pt", "Te", "Se", "Pt", "Te", "Se", "Pt", "Te", "Se", "Pt", "Te", "Se", "Pt", "Te", "Se", "Pt", "Te", "Se", "Pt", "Te", "Se", "Pt", "Te", "Se", "Pt", "Te", "Se", "Pt", "Te", "Se", "Pt", "Te", "Se", "Pt", "Te", "Se", "Pt", "Te", "I", "I", "I", "Bi", "I", "I", "Bi", "I", "I", "I", "I", "Bi", "I", "I", "Bi", "I", "I", "I", "I", "Bi", "I", "I", "Bi", "I"], "cell": [[13.469072, 0.0, 0.0], [6.734536, 11.664559, 0.0], [0.0, 0.0, 23.971139]], "positions": [[11.914948, 9.271829, 7.0], [10.360825, 10.767286, 8.309944], [9.842784, 8.673646, 9.727501], [15.541237, 8.374556, 7.0], [13.987113, 9.870012, 8.309944], [13.469072, 7.776373, 9.727501], [5.698453, 7.477282, 7.0], [17.613402, 8.972738, 8.309944], [17.095361, 6.879099, 9.727501], [9.324742, 6.580008, 7.0], [7.770619, 8.075464, 8.309944], [7.252578, 5.981825, 9.727501], [12.951031, 5.682734, 7.0], [11.396907, 7.17819, 8.309944], [10.878866, 5.084551, 9.727501], [3.108247, 4.78546, 7.0], [15.023196, 6.280917, 8.309944], [14.505155, 4.187277, 9.727501], [6.734536, 3.888187, 7.0], [5.180412, 5.383643, 8.309944], [4.662371, 3.290004, 9.727501], [10.360825, 2.990913, 7.0], [8.806701, 4.486369, 8.309944], [8.28866, 2.39273, 9.727501], [13.987113, 2.093639, 7.0], [12.43299, 3.589095, 8.309944], [11.914949, 1.495456, 9.727501], [4.14433, 1.196365, 7.0], [2.590206, 2.691821, 8.309944], [2.072165, 0.598182, 9.727501], [7.770618, 0.299091, 7.0], [6.216495, 1.794548, 8.309944], [12.43299, 11.365468, 9.727501], [18.131443, 11.066377, 7.0], [9.842784, 0.897274, 8.309944], [16.059279, 10.468194, 9.727501], [8.28866, 10.169103, 7.0], [0.0, 0.0, 8.309944], [6.216495, 9.57092, 9.727501], [11.50178, 6.631578, 16.971139], [11.501781, 9.261168, 13.354501], [9.321828, 10.519764, 16.971139], [11.534227, 4.058187, 15.16282], [9.321828, 5.372982, 13.354501], [13.779072, 2.79959, 16.971139], [9.289381, 7.946373, 15.16282], [13.779072, 5.316782, 13.354501], [4.767244, 2.743391, 16.971139], [4.767245, 5.372981, 13.354501], [16.056364, 6.631578, 16.971139], [4.79969, 0.17, 15.16282], [2.587292, 1.484795, 13.354501], [13.779072, 10.575963, 16.971139], [2.554845, 4.058187, 15.16282], [7.044536, 1.428596, 13.354501], [18.236316, 10.519764, 16.971139], [11.501781, 1.484795, 13.354501], [9.321828, 2.743391, 16.971139], [4.79969, 7.946373, 15.16282], [16.056364, 9.261168, 13.354501], [7.044536, 6.687777, 16.971139], [9.289381, 0.17, 15.16282], [7.044536, 9.204969, 13.354501]]}, "relaxed": {"symbols": ["Se", "Pt", "Te", "Se", "Pt", "Te", "Se", "Pt", "Te", "Se", "Pt", "Te", "Se", "Pt", "Te", "Se", "Pt", "Te", "Se", "Pt", "Te", "Se", "Pt", "Te", "Se", "Pt", "Te", "Se", "Pt", "Te", "Se", "Pt", "Te", "Se", "Pt", "Te", "Se", "Pt", "Te", "I", "I", "I", "Bi", "I", "I", "Bi", "I", "I", "I", "I", "Bi", "I", "I", "Bi", "I", "I", "I", "I", "Bi", "I", "I", "Bi", "I"], "cell": [[13.469072, 0.0, 0.0], [6.734536, 11.664559, 0.0], [0.0, 0.0, 24.218583]], "positions": [[11.915641, 9.271171, 7.013603], [10.361461, 10.76275, 8.367816], [9.834616, 8.670653, 9.850455], [15.535605, 8.372041, 7.010812], [13.985952, 9.870966, 8.369513], [13.470376, 7.776557, 9.854925], [5.694922, 7.473651, 7.012279], [17.608021, 8.974261, 8.360961], [17.091767, 6.884998, 9.850773], [9.325595, 6.582404, 7.014326], [7.7676, 8.073858, 8.368445], [7.250252, 5.982279, 9.857381], [12.95018, 5.68895, 7.009993], [11.396651, 7.179734, 8.371855], [10.88799, 5.079916, 9.845661], [3.110031, 4.785382, 7.014587], [15.022484, 6.279749, 8.369439], [14.511175, 4.177616, 9.84007], [6.73383, 3.889448, 7.016122], [5.179043, 5.383887, 8.37537], [4.663673, 3.287594, 9.856893], [10.359225, 2.99879, 7.006258], [8.808492, 4.489218, 8.370865], [8.294954, 2.397954, 9.849833], [13.995407, 2.095694, 7.000079], [12.437338, 3.591491, 8.356346], [11.924258, 1.494547, 9.821628], [4.151314, 1.192012, 7.012684], [2.594806, 2.687895, 8.365124], [2.064246, 0.58941, 9.835317], [7.766381, 0.299403, 7.011944], [6.217656, 1.794102, 8.374162], [12.430324, 11.364422, 9.85354], [18.125236, 11.067274, 7.0], [9.84205, 0.901884, 8.3584], [16.059423, 10.479134, 9.838225], [8.292861, 10.160399, 7.00451], [0.000385, -0.001908, 8.347407], [6.207088, 9.578842, 9.832125], [11.465239, 6.604772, 17.218583], [11.470707, 9.289558, 13.674165], [9.361291, 10.49497, 17.21467], [11.532231, 4.06816, 15.458912], [9.349034, 5.395461, 13.680988], [13.780953, 2.846575, 17.21297], [9.284954, 7.94803, 15.455172], [13.768283, 5.285193, 13.688944], [4.726427, 2.722409, 17.21506], [4.7358, 5.389403, 13.674949], [16.100243, 6.612784, 17.216424], [4.806567, 0.167545, 15.452075], [2.628146, 1.521054, 13.680485], [13.773737, 10.621624, 17.216326], [2.558214, 4.054049, 15.452839], [7.038582, 1.383573, 13.673725], [18.194878, 10.497895, 17.212812], [11.453363, 1.503091, 13.699883], [9.358791, 2.718221, 17.215877], [4.794594, 7.938279, 15.455747], [16.098603, 9.266262, 13.687367], [7.04781, 6.733055, 17.217346], [9.28994, 0.172311, 15.45985], [7.061551, 9.154075, 13.685913]]}}, "run_times": ["r²SCAN+rVV10 relaxation of a free sheet in VASP, on 8×8 k-points (3 atoms): 278 s on 16 vCPUs (AMD EPYC).", "r²SCAN and HSE06 bands of a free sheet in VASP, on 12×12 k-points (3 atoms): 87 s on 16 vCPUs (Intel Xeon).", "r²SCAN bands of a free sheet with spin–orbit coupling in VASP, on 24×24 k-points (3 atoms): 518 s on 16 vCPUs (AMD EPYC).", "r²SCAN+rVV10 relaxation of a free sheet in VASP, on 5×5 k-points (8 atoms): 1,596 s on 16 vCPUs (Intel Xeon).", "r²SCAN and HSE06 bands of a free sheet in VASP, on 6×6 k-points (8 atoms): 216 s on 60 vCPUs (AMD EPYC).", "r²SCAN bands of a free sheet with spin–orbit coupling in VASP, on 6×6 k-points (8 atoms): 369 s on 60 vCPUs (Intel Xeon).", "r²SCAN+rVV10 search for the stack's spacing in VASP, on 2×2 k-points (63 atoms): 2,072 s on 60 vCPUs (Intel Xeon).", "r²SCAN+rVV10 relaxation of the stack in VASP, on 2×2 k-points (63 atoms): 1,528 s on 60 vCPUs (Intel Xeon).", "r²SCAN+rVV10 energy and dipole of the stack in VASP, on 2×2 k-points (63 atoms): 639 s on 60 vCPUs (AMD EPYC).", "r²SCAN+rVV10 energy and dipole of the stack's lower sheet in VASP, on 2×2 k-points (39 atoms): 355 s on 60 vCPUs (AMD EPYC).", "r²SCAN+rVV10 energy and dipole of the stack's upper sheet in VASP, on 2×2 k-points (24 atoms): 247 s on 60 vCPUs (Intel Xeon)."]}